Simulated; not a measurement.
{"subject": "a clean grain boundary", "material": "Rh (fcc)", "boundary": "Σ25 (430)[001] symmetric tilt boundary", "method": "Plane-wave PAW DFT in our DFT code, at 0 K, without vibrations or spin–orbit coupling. The cell is a periodic bicrystal of 62 atoms, with two equivalent boundaries about 12 Å apart. r²SCAN relaxed its atoms (to 0.01 eV/Å, from a shaken start in place of the program's test for saddles) and its third vector, with the other two held at r²SCAN's bulk lattice. The boundary's energy is the bicrystal's excess over the perfect crystal, on the same k-points in the plane. The work of separation is the energy to part one boundary into two faces in the same repeat, so it has no plastic work and no larger reconstruction. The faces are as the cut leaves them, and may keep part of the boundary. r²SCAN relaxed the faces on a coarser mesh, and their energy is on the bicrystal's. The values in PBEsol and RPBE are single points on r²SCAN's structures, scaled evenly to each method's own bulk volume. The bicrystal's mesh has 96 k-points, a Gaussian smearing of 0.15 eV is extrapolated to none, and the smooth cutoff's middle is 450 eV in r²SCAN, 450 eV in PBEsol and 450 eV in RPBE. The search for lower electronic states was on for these energies.", "search": "Potentials only proposed the structures. 1,665 trials, many with annealing, varied the grains' slide and the boundary's number of atoms, in repeats of up to 2 coincidence cells. Most ran on the learned potential NEP89, and the learned potential PET-MAD ranked the best. The first two searches, which were independent, ended on the same energy. r²SCAN relaxed 3 candidates, and this is the lowest that ended soundly, or the simplest within 0.003 J/m² plus 0.7% of it. The cut is the weakest that the potential found among 46 flat and wavy ones.", "lab_check": "This sort missed its lab check, of clean boundaries in metals. The median of three of our higher-energy boundaries stood for a polycrystal. The energies were measured hot, and ours are at 0 K. Works of separation are unchecked.", "our_tests": "These are of samples from all our crystals. Of 62 boundaries searched again, about three times as long and from other seeds, 4 fell by 3 to 5% in energy and no other by over 1%. In 30, grains 1.7 times as thick changed the energy by 1.3% on average (at most 6.5%), and the excess volume by 0.03 Å (10% of its mean). Relaxing 13 again, with no symmetry and the program's own tolerances and test for saddles, left 12 within 0.5%, while one grain of the other transformed. On six, VASP's r²SCAN was within 3% of our DFT code's in the work of separation, and in the energy within 4%, or 0.003 J/m² for a twin of 0.02.", "geometry": {"relation": "The upper grain is the lower one turned by 180° about the boundary's normal.", "disorientation_deg": 16.3, "lower_grain's_directions": {"x": "[001]", "y": "[3-40]"}, "r²SCAN_lattice_constants_A": [3.801, 3.801, 3.801], "in_series": ["symmetric tilt about [001], at 73.7° (the tilt angle, which is 0° on (100))"]}, "boundary_energy_J_m2": {"r²SCAN": 1.427, "PBEsol": 1.545, "RPBE": 1.274}, "work_of_separation_J_m2": {"r²SCAN": 4.06, "PBEsol": 4.47, "RPBE": 3.23}, "agreement": "The methods agree on the sign of the boundary's energy, and span 19% of r²SCAN's value. The methods agree on the sign of the work of separation, and span 31% of r²SCAN's value.", "r²SCAN_form": {"about": "A bond joins atoms within 3.24 Å. An atom is disturbed if its nearest shells, of twelve or more atoms, lie, as a root mean square, over a tenth of the shortest bond from their places in either grain. A hole's radius is the distance from its middle to the nearest nucleus. Counts are for one boundary.", "excess_volume_A3_per_A2": 0.26, "repeat_in_coincidence_cells": 1, "repeat's_area_A2": 36.1, "the_boundary's_plane_is": "a mirror", "disturbed_atoms_per_nm2": 19.4, "net_bonds_missing_per_nm2": 8.3, "bonds_cut_in_separation_per_nm2": 52.6, "shortest_distances_A": {"bicrystal": {"Rh–Rh": 2.39}, "bulk": {"Rh–Rh": 2.69}}, "roomiest_hole's_radius_A": {"bicrystal": 2.15, "bulk": 1.9}}, "r²SCAN_sites": {"about": "The 11 most disturbed of the boundary's unlike sites, and then the bulk's.", "columns": ["element", "height_over_the_boundary_A", "in_each_repeat", "bonds", "shortest_bond_A", "mean_bond_A", "voronoi_volume_A3", "bader_charge_e"], "rows": [["Rh", 1.19, 2, 10, 2.39, 2.61, 13.7, -0.02], ["Rh", 0.0, 1, 13, 2.82, 2.9, 17.0, 0.0], ["Rh", 0.0, 1, 11, 2.58, 2.64, 13.8, 0.0], ["Rh", 1.96, 2, 11, 2.57, 2.73, 15.2, -0.01], ["Rh", 0.0, 1, 12, 2.7, 2.72, 14.3, 0.01], ["Rh", 1.42, 2, 12, 2.62, 2.75, 14.8, -0.01], ["Rh", 1.33, 2, 12, 2.64, 2.68, 13.6, 0.0], ["Rh", 3.05, 2, 12, 2.63, 2.73, 14.3, 0.01], ["Rh", 3.68, 2, 12, 2.52, 2.68, 13.6, 0.0], ["Rh", 2.56, 2, 12, 2.58, 2.67, 13.4, 0.0], ["Rh", 2.73, 2, 12, 2.63, 2.71, 14.0, 0.0], ["Rh", "bulk", null, 12, 2.69, 2.69, 13.7, 0.0]]}, "r²SCAN_other_forms": [{"repeat_in_coincidence_cells": 2, "boundary_energy_J_m2": 1.443, "excess_volume_A3_per_A2": 0.29}], "r²SCAN_structure": {"about": "The relaxed bicrystal, in Cartesian Å. One boundary lies at z = 12.04, and the other at about 0.", "cell": [[3.801, 0.0, 0.0], [1.9, 9.502, 0.0], [0.0, 0.0, 24.088]], "atoms": ["Rh 0.95 4.24 0.00", "Rh 0.95 1.42 0.00", "Rh 2.85 8.22 0.00", "Rh 4.75 6.83 1.19", "Rh 4.75 9.50 1.33", "Rh 2.85 2.72 1.42", "Rh 2.85 5.28 1.96", "Rh 2.85 7.97 2.56", "Rh 0.95 1.18 2.73", "Rh 0.95 3.79 3.05", "Rh 4.75 6.42 3.68", "Rh 4.75 9.13 3.96", "Rh 2.85 2.29 4.22", "Rh 2.85 4.92 4.69", "Rh 2.85 7.59 5.15", "Rh 0.95 0.77 5.43", "Rh 0.95 3.43 5.74", "Rh 4.75 6.07 6.30", "Rh 4.75 8.73 6.62", "Rh 2.85 1.91 6.89", "Rh 2.85 4.58 7.36", "Rh 2.85 7.21 7.82", "Rh 0.95 0.37 8.08", "Rh 0.95 3.08 8.36", "Rh 4.75 5.71 9.00", "Rh 4.75 8.32 9.32", "Rh 2.85 1.54 9.48", "Rh 2.85 4.23 10.08", "Rh 2.85 6.78 10.63", "Rh 0.95 0.00 10.72", "Rh 0.95 2.67 10.85", "Rh 4.75 5.26 12.04", "Rh 4.75 8.08 12.04", "Rh 2.85 1.28 12.04", "Rh 0.95 2.67 13.24", "Rh 0.95 0.00 13.37", "Rh 2.85 6.78 13.46", "Rh 2.85 4.23 14.01", "Rh 2.85 1.54 14.61", "Rh 4.75 8.32 14.77", "Rh 4.75 5.71 15.09", "Rh 0.95 3.08 15.73", "Rh 0.95 0.37 16.01", "Rh 2.85 7.21 16.27", "Rh 2.85 4.58 16.73", "Rh 2.85 1.91 17.20", "Rh 4.75 8.73 17.47", "Rh 4.75 6.07 17.78", "Rh 0.95 3.43 18.35", "Rh 0.95 0.77 18.66", "Rh 2.85 7.59 18.93", "Rh 2.85 4.92 19.40", "Rh 2.85 2.29 19.86", "Rh 4.75 9.13 20.12", "Rh 4.75 6.42 20.40", "Rh 0.95 3.79 21.04", "Rh 0.95 1.18 21.36", "Rh 2.85 7.97 21.52", "Rh 2.85 5.28 22.12", "Rh 2.85 2.72 22.67", "Rh 4.75 9.50 22.76", "Rh 4.75 6.83 22.89"]}, "notes_on_the_results": {"doubts": ["In r²SCAN the cleaved cell is spin-polarised."]}, "run_times": ["search for the boundary's low forms, on the learned potential NEP89 (in LAMMPS) and the learned potential PET-MAD, 2 runs: 312 to 399 s each on 16 vCPUs (AMD EPYC).", "r²SCAN relaxation of the bulk, in our DFT code (1 atoms): 15 s on 16 vCPUs (AMD EPYC).", "r²SCAN relaxation of one form of the boundary, with single points of it and of the perfect crystal, in our DFT code, 3 runs (62 to 126 atoms): 173 to 405 s each on 16 vCPUs (AMD EPYC).", "r²SCAN single points of the bicrystal and the perfect crystal, in our DFT code (62 atoms): 919 s on 16 vCPUs (AMD EPYC).", "search for the weakest cut, on the learned potential PET-MAD (62 atoms): 49 s on 16 vCPUs (AMD EPYC).", "r²SCAN relaxation and single point of the cleaved cell, in our DFT code (62 atoms): 4,504 s on 16 vCPUs (AMD EPYC).", "PBEsol relaxation of the bulk, in our DFT code (1 atoms): 12 s on 16 vCPUs (AMD EPYC).", "PBEsol single points of the bicrystal and the perfect crystal, in our DFT code (62 atoms): 771 s on 16 vCPUs (AMD EPYC).", "PBEsol single point of the cleaved cell, in our DFT code (62 atoms): 436 s on 16 vCPUs (AMD EPYC).", "RPBE relaxation of the bulk, in our DFT code (1 atoms): 13 s on 16 vCPUs (AMD EPYC).", "RPBE single points of the bicrystal and the perfect crystal, in our DFT code (62 atoms): 769 s on 16 vCPUs (AMD EPYC).", "RPBE single point of the cleaved cell, in our DFT code (62 atoms): 525 s on 16 vCPUs (AMD EPYC).", "r²SCAN single points of the bicrystal and the perfect crystal, in our DFT code (126 atoms): 952 s on 32 vCPUs (AMD EPYC)."]}